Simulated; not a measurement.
{"formula": "NbON", "space_group": "P2_1/m", "property": "Bader charges", "method": {"name": "r²SCAN, with Bader's analysis of the density", "program": "our DFT code", "known_error": "In our tests on over 100 crystals, our DFT code's and VASP's mean charges of an element differed by 0.01 e in the median, and by about 0.3 e at most, in perchlorates, where our DFT code's match a calculation with all the electrons."}, "notes": ["A Bader charge is not an oxidation state: in a salt it's usually smaller, and in an alloy it also counts how the atoms share the space.", "Our own script averages the atoms' charges, and gives any maximum of the density on a bond between two like atoms of a non-metal or metalloid to those atoms.", "The remaining notes are on the crystal's structure and ground state.", "The gap in r²SCAN is typically 20 to 30% too narrow, by our tests."], "structure": {"cell": {"a": 3.859, "b": 3.32, "c": 5.284, "beta": 106.74}, "sites": [["Nb", "2e", 0.1448, 0.25, 0.2865], ["O", "2e", 0.7674, 0.25, 0.9294], ["N", "2e", 0.7319, 0.25, 0.4422]], "relaxed_in": "r²SCAN", "starting_structure": "a calculated one from the Alexandria database"}, "values": {"mean_charges_e": {"Nb": 2.66, "O": -1.19, "N": -1.48}, "mean_basin_volumes_Å3": {"Nb": 9.3, "O": 11.6, "N": 11.5}}, "ground_state": {"method": "r²SCAN", "program": "our DFT code", "energy_above_hull_meV_per_atom": 68, "magnetic_order": "none"}, "notes_on_the_results": {"notes": ["The remaining notes are on the crystal's structure and ground state.", "The crystal lies 68 meV per atom above another structure of this formula, a measured one (COD 1525453) in space group P2_1/c."]}, "run_times": {"this_property": ["Our DFT code, r²SCAN single point with Bader charges (6 atoms, 560 k-points): 17 s on 4 vCPUs (Intel Xeon)."]}}